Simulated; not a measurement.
{"formula": "SrCaSn", "space_group": "F-43m", "property": "refractive index and optical absorption", "method": {"name": "r²SCAN by independent particles, moved to HSE06's gap, without excitons, local fields, phonons or spin–orbit coupling", "program": "dft", "known_error": "In our tests on 54 crystals with direct gaps over 1.2 eV, it missed the refractive index measured below the gap by 3% on average, while Abbe numbers were about a quarter too high, and absorption near the edge was often only half the measured."}, "notes": ["The onsets share the error of HSE06's gap. In our tests on 150 semiconductors to which it gave 1 to 4 eV, HSE06 missed the measured gap by 0.3 eV on average, and was up to about 1 eV too narrow in ionic ones."], "caution": "Some of these results are doubtful; see the notes after them.", "values": {"refractive_index_at_long_wavelengths": 3.17, "electronic_permittivity": 10.0, "refractive_index_at_589_nm": 3.46, "abbe_number": null, "onset_of_direct_absorption_at_1_per_μm_eV": 1.06, "onset_above_band_gap_eV": 0.01, "onset_of_direct_absorption_at_10_per_μm_eV": 1.38, "direct_absorption_at_589_nm_per_μm": 14, "efficiency_of_an_ideal_solar_cell_0.5_μm_thick_by_direct_absorption_percent": 31.3}, "structure": {"cell": {"a": 7.784}, "sites": [["Sr", "4a", 0, 0, 0], ["Ca", "4b", 0.5, 0.5, 0.5], ["Sn", "4c", 0.25, 0.25, 0.25]], "relaxed_in": "r²SCAN", "starting_structure": "a calculated one from the Open Quantum Materials Database"}, "ground_state": {"method": "r²SCAN", "program": "dft", "energy_above_hull_meV_per_atom": 74, "magnetic_order": "none"}, "notes_on_the_results": {"notes": ["Every transition is moved up by 0.21 eV, which makes the least direct gap 1.05 eV, as in HSE06. That is also its band gap, to within 0.02 eV.", "The transition across r²SCAN's least direct gap, at X, is weak: its Kane energy 2|p|²/m is 0.93 eV, as a mean over polarisations. That is summed over the 2 transitions within about 0.03 eV of the lowest. The first transition at that point whose mean Kane energy is 1 eV or more lies 1.05 eV higher.", "Up to 8 eV, the mean ε₂, smoothed by 0.1 eV, has peaks of 6.5 at 1.8 eV, 17 at 3.0 eV, 9.3 at 4.8 eV and 2.8 at 6.7 eV.", "Light of 589 nm lies above the direct gap, so the index there is the real part of a complex one, which we haven't tested and which can change fast with the wavelength. The index rises by 0.9196 from 656 to 486 nm, for an Abbe number of 2.7, which doesn't count, since the crystal absorbs at or near those wavelengths.", "Sunlight (AM1.5G) offers 45.9 mA/cm² above the band gap of 1.04 eV, of which a film 500 nm thick on a mirror, with no reflection at its front, absorbs 45.2. With only the radiative loss of a perfect absorber with that gap, a film's efficiency would be 31.3%.", "Spin–orbit coupling, which is left out, narrows the least direct gap by 0.07 eV, and may move the onsets by as much.", "The remaining notes are on the crystal's structure and ground state.", "The crystal lies 74 meV per atom above another structure of this formula, a measured one (COD 1528699) in space group Pnma.", "At its size, the gap in r²SCAN is typically 20 to 40% too narrow, by our tests, and can be under half the real one."]}, "run_times": {"this_property": ["HSE06 single point with band energies, 2 runs (3 atoms, 5×5×5 k-mesh): 9 s (bands at 1 k-point) and 13 s (bands at 3 k-points) on 16 vCPUs (Intel Xeon).", "r²SCAN single point with independent-particle optics (3 atoms, 7×7×7 k-mesh, 48 bands, k·p interpolation between the k-points): 18 s on 4 vCPUs (Intel Xeon).", "r²SCAN single point with independent-particle optics (3 atoms, 7×7×7 k-mesh, 1 k-point for the optics, 17 empty bands): 9 s on 4 vCPUs (Intel Xeon).", "Together these used 7.7 vCPU-minutes."]}}